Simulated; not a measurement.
{"formula": "PuPt2In7", "space_group": "I4/mmm", "property": "relaxed structure and formation energy", "method": {"name": "r²SCAN", "program": "dft", "known_error": "On compounds of Pa to Cm in our tests, with or without rVV10, it missed over 50 measured formation enthalpies by 0.07 to 0.08 eV per atom and 147 volumes by 2.2% on average."}, "notes": ["A learned potential took the relaxation's first steps, and DFT finished it. No distortion of lower symmetry was looked for, except any that an order of spins or orbitals brings, so the crystal may be unstable against one.", "The values with spin–orbit coupling rest on a further run, with no atom moved and the spins started along c. All the others leave it out. With Pa to Cm we haven't tested the coupling's effect on the formation energy against measurement, and it can differ much between functionals and between programs.", "The hull is built from a list of measured and predicted phases of these elements, in the same method. Most of those were relaxed by a learned potential and then loosely by DFT, which in a few left the potential's cell as it was.", "In our tests the cohesive energies of 22 transition metals missed by 0.4 eV per atom on average, and a compound carries its elements' errors in proportion.", "In our tests the cohesive energies of Th to Cm missed by up to 1 eV per atom.", "The density takes Pu's mass number as 244.", "The states at the Fermi level are averaged over about 0.1 eV.", "A label such as In1 counts that element's sites, in the structure's order.", "The relaxed crystal is itself among the listed phases, one from the Materials Project.", "A partly filled 5f shell has several states in r²SCAN, and a calculation can end in one that is up to 0.1 eV per atom above the lowest, with another gap and another ranking of the magnetic orders. In our tests, r²SCAN's volumes for metals with moments on plutonium ran from 6% too small to 10% too large.", "The moments on plutonium are the spins alone, without the orbital moment, which opposes the spin and is usually as large or larger. The real moments on plutonium, and their order, may be quite different, and in many such metals they vanish. With five 5f electrons plutonium's real moment is about 1 μB at most, and with six it is zero, so a larger spin here doesn't mean a larger real moment.", "Plutonium has no stable isotope, so this crystal is radioactive.", "DFT can miss strong correlation in the 5f bands of plutonium, so the real states at the Fermi level may be quite different.", "r²SCAN can give a metal moments that are too large, or that the real one lacks, and can choose the wrong order."], "structure": {"cell": {"a": 4.521, "c": 23.063}, "sites": [["Pu", "2a", 0, 0, 0], ["Pt", "4e", 0, 0, 0.3183], ["In", "2b", 0, 0, 0.5], ["In", "4d", 0, 0.5, 0.25], ["In", "8g", 0, 0.5, 0.1094]], "relaxed_in": "r²SCAN", "before_relaxation": {"source": "a calculated one from the Materials Project", "space_group": "I4/mmm", "cell": {"a": 4.531, "c": 22.752}, "sites": [["Pu", "2a", 0, 0, 0], ["Pt", "4e", 0, 0, 0.3193], ["In", "2b", 0, 0, 0.5], ["In", "4d", 0, 0.5, 0.25], ["In", "8g", 0, 0.5, 0.1065]]}}, "values": {"formation_energy_eV_per_atom": -0.474, "energy_above_hull_meV_per_atom": 87, "cohesive_energy_eV_per_atom": 3.61, "band_gap_eV": 0.0, "states_at_fermi_level_per_eV_per_atom": 0.65, "unenhanced_sommerfeld_coefficient_mJ_per_K2_per_mol_of_atoms": 1.53, "density_g_per_cm3": 10.13, "volume_Å3_per_atom": 23.57, "magnetic_order": "antiferromagnetic", "kind_of_order_is_decided_in_this_method": true, "net_moment_μB_per_formula_unit": 0.0, "formation_energy_with_spin_orbit_eV_per_atom": -0.456, "band_gap_with_spin_orbit_eV": 0.0, "states_at_fermi_level_with_spin_orbit_per_eV_per_atom": 0.63, "dimensions_of_bonding": 3, "is_polar": false, "nearest_neighbours_Å": {"Pt–In": 2.76, "Pu–In": 3.2}, "neighbours": {"Pu": "12 In (4 at 3.20 and 8 at 3.39 Å) [cuboctahedron]", "Pt": "8 In (4 at 2.76 and 4 at 2.81 Å) [cube]", "In1": "4 Pu at 3.20 Å and 8 In at 3.39 Å [cuboctahedron]", "In2": "4 Pt at 2.76 Å and 6 In (4 at 3.20 and 2 at 3.24 Å)", "In3": "2 Pt at 2.81 Å (107° apart), 7 In (4 at 3.20, 1 at 3.24 and 2 at 3.39 Å) and 2 Pu at 3.39 Å"}, "lowest_mixture_of_other_formulas": [{"formula": "PuPtIn5", "space_group": "P4/mmm", "share_of_atoms": 0.7, "formation_energy_eV_per_atom": -0.541, "structure_is_from": "Alexandria"}, {"formula": "PtIn2", "space_group": "Fm-3m", "share_of_atoms": 0.3, "formation_energy_eV_per_atom": -0.608, "structure_is_from": "the Materials Project"}], "energy_above_that_mixture_meV_per_atom": 87}, "measured": ["Measured: Sommerfeld coefficient 25 mJ/(K² mol of atoms) (from 7 to 13 K, from the heat capacity, on a single crystal).", "Measured: band gap 0 eV (a metal, no gap)."], "notes_on_the_results": {"notes": ["The formation energy is relative to distorted δ-Pu (not its usual form, antiferromagnetic in r²SCAN, unlike the real metal), fcc Pt and tetragonal In.", "Another structure of this formula, in space group I4/mmm too but with its atoms arranged differently, lies 73 meV per atom below the crystal. That structure has a formation energy of −0.548 eV per atom and 23.1 Å³ per atom, and is listed with 10 atoms in its primitive cell. On its own mesh of k-points, that structure's gap is zero in r²SCAN."]}, "run_times": {"relaxation_and_ground_state": ["r²SCAN single point, 3 runs (10 atoms, spin-polarised): from 23 s (49 k-points) to 96 s (200 k-points, light settings) on 4 vCPUs (AMD EPYC), summing to 3.4 min.", "r²SCAN single point, 8 runs (spin-polarised): from 36 s (20 atoms, 100 k-points, light settings) to 7.6 min (20 atoms, 216 k-points) on 16 vCPUs (AMD EPYC), summing to 31 min.", "r²SCAN single point (20 atoms, 224 k-points, spin-polarised): 9.7 min on 32 vCPUs (AMD EPYC).", "r²SCAN relaxation, 5 runs (spin-polarised): from 92 s (10 atoms, 243 k-points, 5 steps) to 14 min (20 atoms, 100 k-points, 4 steps) on 16 vCPUs (AMD EPYC), summing to 26 min.", "r²SCAN single point with band energies (20 atoms, 216 k-points, bands at 134 k-points, spin-polarised): 3.0 min on 16 vCPUs (AMD EPYC).", "r²SCAN single point with density of states (20 atoms, 60 k-points, 480-point k-mesh for the density of states, spin-polarised): 79 s on 16 vCPUs (AMD EPYC).", "r²SCAN+SOC single point with density of states, 2 runs (20 atoms, 60 k-points, 480-point k-mesh for the density of states): 26 to 43 min each on 16 vCPUs (AMD EPYC).", "Together these used 40 vCPU-hours."]}}